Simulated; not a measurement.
{"material": "amorphous Sn₅₂Ga₄₀Zn₈ oxide", "family": "amorphous oxide semiconductors", "design": {"base": "Sn", "second": "Ga", "second_percent": 40, "third": "Zn", "third_percent": 8, "fourth": null, "fourth_percent": 0}, "nominal_atomic_percent": {"Ga": 14.71, "O": 63.24, "Sn": 19.12, "Zn": 2.94}, "method": "One cell of this glass, which learned potentials quenched from the melt and DFT then relaxed. One cell's values scatter about the glass's. Springs kept the hot anions from pairing. So fast a quench leaves more disorder than a real glass has, and the composition may really crystallise or unmix. VASP then calculated the cells in r²SCAN+rVV10 at one k-point, without spin. A cell counts as relaxed if no force is over 0.15 eV/Å. A learned potential proposes how the ions follow a strain or a field, and directions in which it slides are pinned. That can leave one cell's modulus a fifth too high. The moduli are Voigt's averages, an upper bound. Neighbours are counted within 1.32 times the cation's usual distance to its three nearest anions, and their means are over the cations. The mean bond length averages each kind of bond's median. The formation energy is from the elements' crystals and molecules, whose runs had their own cutoff and k-meshes, with no correction. The electrons' responses are plain r²SCAN's. ε∞ is from our DFT code, by perturbation theory on a 3×3×3 mesh, with the cells as VASP had relaxed them. The ions' part of κ is VASP's, with Born charges from a finite field at one k-point. The spectrum is VASP's, of independent electrons on a 3×3×3 mesh, with the empty bands raised by HSE06's shift. Tauc's line is fitted where α is 30,000 to 200,000 per cm, and no gap is given where it ends well below the cells' lowest transitions. The index is at 633 nm, from our DFT code's ε∞, with that spectrum's dispersion.", "check_against_measurements": {"summary": "Against measurements on dense films and bulk glasses of oxides and oxynitrides, this method's mean error, and its root-mean-square error in a change, were: density 1% low and 5% (45 cases); Young's modulus 18% low and 21% (29 cases); index 1% high and 3% (34 cases); dielectric constant κ 3% low and 37% (76 cases); Tauc gap 13% low and 23% (31 cases, and 1 with no value). Over amorphous materials of all sorts, they were 1% high and 2% for 50 bond lengths, and 1% high and 13% for 53 coordination numbers. No formation energy or thermal conductivity was compared. Those cases had ε∞ from VASP's finite field at one k-point, so the index and κ with our DFT code's ε∞ haven't been compared with measurements.", "properties": {"density": {"bar": "met", "least_change_taken_as_resolved": "12%"}, "Young's modulus": {"bar": "missed, with an error in a change of 21% (23% among films), against a bar of 11% and 64% for predicting no change", "least_change_taken_as_resolved": "26%"}, "refractive index": {"bar": "missed, with an error in a change of 4.1% among films, against a bar of 3.5% and 19% for predicting no change", "least_change_taken_as_resolved": "7%"}, "dielectric constant κ": {"bar": "missed, with an error in a change of 37% (45% among films), against a bar of 15% and 90% for predicting no change", "least_change_taken_as_resolved": "57%"}, "mean bond length": {"bar": "missed, with an error in a change of 2.7% among films, against a bar of 2% and 22% for predicting no change", "least_change_taken_as_resolved": "4%"}, "mean coordination number": {"bar": "missed, with an error in a change of 13% (15% among films), against a bar of 10% and 69% for predicting no change", "least_change_taken_as_resolved": "17%"}}}, "atoms_in_the_cell": {"Ga": 16, "O": 65, "Sn": 19, "Zn": 3}, "density_g_per_cm3": 6.083, "youngs_modulus_gpa": 110.234, "mean_coordination": 5.237, "mean_bond_length_angstrom": 2.004, "formation_energy_ev_per_atom": -1.821, "static_dielectric_constant": 13.854, "refractive_index": 2.06, "bulk_modulus_gpa": 93.484, "shear_modulus_gpa": 42.285, "electronic_dielectric_constant": 4.073, "hse06_gap_between_levels_at_gamma_ev": 2.743, "failures": [], "structure_from_the_learned_potential": {"cubic_cell_side_angstrom": 10.81, "positions_angstrom": {"Ga": [[0.667, 6.664, 2.542], [0.986, 8.609, 5.29], [8.808, 5.262, 9.154], [5.596, 1.147, 6.875], [0.254, 2.816, 6.709], [8.871, 7.908, 3.755], [5.704, 7.118, 4.759], [3.527, 5.868, 2.196], [5.067, 4.296, 6.022], [6.816, 2.498, 3.754], [4.34, 9.604, 8.842], [1.735, 0.264, 2.71], [5.446, 8.108, 1.827], [2.98, 2.219, 7.348], [6.982, 10.174, 4.1], [3.637, 4.211, 10.034]], "O": [[0.491, 9.162, 7.104], [10.501, 4.371, 5.667], [0.822, 7.709, 10.15], [7.521, 8.235, 7.145], [6.984, 1.02, 8.047], [9.129, 9.641, 2.828], [10.256, 1.524, 5.623], [9.103, 10.385, 8.197], [2.68, 5.427, 9.045], [4.77, 2.761, 7.043], [4.134, 9.187, 0.928], [8.152, 5.108, 7.325], [2.945, 1.355, 5.648], [1.516, 6.52, 6.987], [8.771, 9.358, 10.71], [9.799, 7.253, 2.2], [9.046, 5.693, 0.277], [1.903, 3.603, 6.582], [2.952, 1.171, 1.132], [1.838, 2.117, 3.323], [8.508, 10.352, 5.526], [8.492, 1.186, 0.075], [10.551, 4.479, 9.109], [0.831, 10.194, 4.2], [9.936, 8.101, 5.258], [0.086, 0.56, 10.122], [10.592, 1.069, 2.299], [5.799, 2.015, 2.112], [3.609, 5.478, 5.701], [2.697, 10.229, 9.694], [9.762, 6.936, 8.443], [6.043, 9.82, 2.457], [7.065, 4.337, 1.522], [4.592, 6.526, 0.742], [3.527, 10.74, 3.317], [1.176, 6.907, 4.29], [0.831, 2.815, 0.184], [6.454, 5.508, 5.467], [7.082, 8.292, 4.276], [5.122, 7.643, 6.465], [2.818, 8.666, 5.656], [5.854, 0.817, 10.621], [1.382, 1.467, 8.064], [3.503, 7.971, 8.935], [4.7, 7.028, 3.241], [4.231, 10.788, 7.435], [5.212, 3.282, 4.393], [8.614, 6.025, 4.022], [2.185, 7.068, 1.648], [7.056, 7.249, 1.395], [6.023, 9.206, 9.401], [1.131, 9.769, 1.346], [0.07, 4.826, 2.32], [3.322, 2.554, 9.278], [7.508, 2.636, 5.83], [9.692, 2.37, 7.926], [2.502, 4.701, 3.438], [7.824, 0.954, 3.545], [8.15, 3.509, 9.923], [5.46, 4.021, 10.334], [7.222, 6.371, 9.419], [3.071, 4.334, 1.015], [5.09, 5.339, 7.828], [5.643, 0.15, 5.243], [8.392, 3.568, 3.57]], "Sn": [[1.527, 3.495, 1.977], [3.548, 6.66, 7.421], [8.456, 4.511, 5.415], [1.616, 5.225, 5.313], [4.755, 0.288, 1.59], [3.67, 10.365, 5.35], [8.574, 1.126, 6.789], [6.326, 5.737, 0.245], [6.661, 6.535, 7.477], [9.908, 2.523, 9.915], [9.984, 10.451, 1.029], [9.795, 0.347, 4.049], [2.383, 8.553, 0.158], [2.063, 1.281, 10.147], [9.407, 8.529, 7.165], [8.836, 5.112, 2.235], [6.727, 2.594, 0.347], [7.445, 10.523, 9.623], [0.793, 6.194, 8.881]], "Zn": [[8.83, 7.572, 0.422], [3.52, 2.492, 4.14], [0.444, 10.593, 8.28]]}}, "structure_relaxed_by_dft": {"cubic_cell_side_angstrom": 10.794, "positions_angstrom": {"Ga": [[0.675, 6.662, 2.526], [0.988, 8.588, 5.287], [8.794, 5.233, 9.128], [5.613, 1.182, 6.851], [0.258, 2.82, 6.73], [8.858, 7.894, 3.744], [5.684, 7.121, 4.76], [3.533, 5.85, 2.193], [5.042, 4.31, 6.013], [6.8, 2.496, 3.755], [4.336, 9.616, 8.846], [1.741, 0.252, 2.705], [5.45, 8.093, 1.807], [2.981, 2.212, 7.346], [6.985, 10.16, 4.083], [3.634, 4.221, 10.005]], "O": [[0.503, 9.15, 7.101], [10.48, 4.375, 5.68], [0.795, 7.692, 10.14], [7.513, 8.217, 7.11], [6.98, 1.019, 8.049], [9.124, 9.629, 2.83], [10.242, 1.539, 5.616], [9.091, 10.358, 8.191], [2.661, 5.435, 9.03], [4.765, 2.783, 7.041], [4.13, 9.179, 0.906], [8.124, 5.091, 7.316], [2.926, 1.342, 5.649], [1.498, 6.526, 6.97], [8.745, 9.337, 10.704], [9.788, 7.25, 2.18], [9.083, 5.649, 0.262], [1.918, 3.605, 6.564], [2.935, 1.16, 1.141], [1.825, 2.102, 3.332], [8.507, 10.332, 5.517], [8.47, 1.184, 0.09], [10.552, 4.445, 9.058], [0.832, 10.178, 4.202], [9.923, 8.065, 5.258], [0.083, 0.556, 10.119], [10.579, 1.071, 2.286], [5.781, 2.013, 2.105], [3.602, 5.507, 5.689], [2.672, 10.23, 9.67], [9.737, 6.923, 8.425], [6.055, 9.808, 2.428], [7.065, 4.32, 1.519], [4.589, 6.51, 0.718], [3.536, 10.713, 3.323], [1.189, 6.904, 4.277], [0.814, 2.82, 0.2], [6.443, 5.508, 5.462], [7.065, 8.282, 4.258], [5.112, 7.667, 6.473], [2.826, 8.647, 5.673], [5.832, 0.799, 10.597], [1.354, 1.492, 8.056], [3.495, 7.971, 8.946], [4.688, 7.022, 3.23], [4.236, 0.008, 7.433], [5.195, 3.29, 4.381], [8.596, 6.013, 4.011], [2.196, 7.057, 1.627], [7.069, 7.216, 1.396], [6.024, 9.169, 9.374], [1.127, 9.738, 1.342], [0.074, 4.814, 2.33], [3.322, 2.546, 9.271], [7.478, 2.617, 5.824], [9.653, 2.358, 7.926], [2.506, 4.686, 3.444], [7.826, 0.96, 3.527], [8.127, 3.493, 9.903], [5.457, 4.001, 10.312], [7.218, 6.366, 9.417], [3.064, 4.32, 1.008], [5.062, 5.361, 7.841], [5.647, 0.162, 5.227], [8.389, 3.557, 3.567]], "Sn": [[1.532, 3.483, 1.987], [3.528, 6.689, 7.403], [8.441, 4.505, 5.407], [1.608, 5.22, 5.306], [4.745, 0.285, 1.591], [3.68, 10.347, 5.359], [8.564, 1.114, 6.781], [6.321, 5.714, 0.245], [6.646, 6.532, 7.481], [9.89, 2.519, 9.907], [9.97, 10.423, 1.033], [9.791, 0.362, 4.044], [2.376, 8.532, 0.138], [2.048, 1.292, 10.145], [9.399, 8.519, 7.155], [8.831, 5.104, 2.226], [6.71, 2.578, 0.342], [7.435, 10.496, 9.605], [0.778, 6.181, 8.861]], "Zn": [[8.848, 7.537, 0.375], [3.504, 2.489, 4.154], [0.458, 10.573, 8.278]]}}, "run_times": ["r²SCAN response to a field in our DFT code, 4 runs (98 to 103 atoms): 26 to 42 s each on one H100."]}